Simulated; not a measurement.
{"formula": "Y3Mg3Rh2Ir", "space_group": "P-62m", "property": "orbital make-up of the electronic states", "method": {"name": "r²SCAN, with Löwdin's projections of the states", "program": "our DFT code", "known_error": "In our tests on 61 crystals, our DFT code and VASP agreed within 0.05 eV on a centre and 1 point on a share nine times in ten, but another choice of orbitals often changes a share by 10 to 60% of itself, and typically moves a centre by 0.1 eV, or by 0.3 for an early metal's d and 0.7 for a metal's p."}, "notes": ["Our DFT code projects the states on free atoms' orbitals, made orthogonal by Löwdin's method, and our own script averages over energy, so counts and shares are approximate.", "A shell's centre is the mean energy of the middle 80% of its filled states, over all its element's atoms, and its marks are the means around their 10% and 90% points. Its count includes its share of the bonds, so a formally empty shell has one too.", "Energies are from the Fermi level, and states are counted down to −12 eV, or −17 for Y 4d. A shell may have gaps between its marks, so its centre is a mean and needn't be a level. Weight in a distant band can pull a mark far out, and the centre too.", "Densities of states are of both spins, and are converged to about 5%, except beside narrow peaks and in dips. Those at the Fermi level are averaged over about 0.1 eV, so beside a steep edge they take in its tail.", "The rest of the states lies in shells that aren't named, such as most elements' outer s, or in no orbital, as between the atoms. Most metals' empty p shells aren't projected on, so their neighbours' counts and shares take in part of that weight.", "The d shell of Y is wide enough to take in part of the neighbours' states, so its weight in the filled states and at the Fermi level can be too high.", "These states are calculated without spin–orbit coupling, which would split Ir 5d."], "structure": {"cell": {"a": 7.248, "c": 4.066}, "sites": [["Y", "3f", 0.409, 0, 0], ["Mg", "3g", 0.7571, 0, 0.5], ["Rh", "2d", "1/3", "2/3", 0.5], ["Ir", "1a", 0, 0, 0]], "relaxed_in": "r²SCAN", "starting_structure": "a calculated one from the Open Quantum Materials Database"}, "values": {"filled_shells": {"Y 4d": {"electrons_per_atom": 2.1, "centre_eV": -2.35, "lower_mark_eV": -3.8, "upper_mark_eV": -0.5}, "Rh 4d": {"electrons_per_atom": 8.7, "centre_eV": -2.33, "lower_mark_eV": -3.1, "upper_mark_eV": -1.5}, "Ir 5d": {"electrons_per_atom": 8.6, "centre_eV": -2.47, "lower_mark_eV": -3.5, "upper_mark_eV": -1.6}}, "states_at_the_fermi_level_per_eV_per_atom": 0.49, "mean_states_per_eV_per_atom_in_ranges_from_the_fermi_level": {"−1.5 to 0 eV": 0.41, "−0.3 to 0 eV": 0.34, "0 to 0.3 eV": 0.63, "0 to 1.5 eV": 0.73}, "shares_at_the_fermi_level_percent": {"Y 4d": 45, "Rh 4d": 13, "Ir 5d": 6, "the rest": 36}, "states_at_the_fermi_level_per_eV_per_atom_of_its_element": {"Y 4d": 0.67, "Rh 4d": 0.3, "Ir 5d": 0.25}}, "ground_state": {"method": "r²SCAN", "program": "our DFT code", "energy_above_hull_meV_per_atom": 13, "magnetic_order": "none"}, "notes_on_the_results": {"notes": ["Within 1.5 eV of the Fermi level the density of states, per eV and atom and averaged over about 0.1 eV, is highest (1.04) at +1.20 eV. It stays above half of that from +0.03 to +1.48 eV. Within 1.5 eV of the Fermi level it is lowest (0.29) at −0.30 eV."]}, "run_times": {"this_property": ["Our DFT code, r²SCAN single point with density of states (9 atoms, 324 k-points, 1,936-point k-mesh for the density of states): 17 s on 16 vCPUs (AMD EPYC)."]}}